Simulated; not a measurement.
{"formula": "CsPbI3", "space_group": "Pnma", "property": "an insulator's band gap by Slater's half-occupation idea, a semilocal stand-in for GW", "method": {"name": "the DFT-1/2 method, starting from the crystal as relaxed in r²SCAN+rVV10", "program": "VASP 6.6.1; Quantum ESPRESSO 7.5 for the free atoms' tabulated potentials", "run_in": "PBEsol-1/2", "in_general": "Ferreira, Marques and Teles's method (2008) adds to PBEsol the change in an atom's potential on losing half an electron, cut off to give the widest gap. It is self-consistent, without spin–orbit coupling. Quantum ESPRESSO's atomic code gives that change in the potential, and VASP the levels. Our own scripts trim the change, add it to the PAW data, choose the shells and radii, and find the band edges.", "caveats": ["Its base functional and its rule for d shells were kept here partly because the alternatives overshot measured gaps further, and this crystal may have been among those compared.", "Two forms have this group. This is the yellow one, and the black perovskite is calculated apart."]}, "notes": ["In plain PBEsol, the valence top's projection on the atoms' orbitals is 80% I p and 19% Pb s. Half an electron was taken from I 5p."], "caution": "Some of these results are doubtful; see the notes after them.", "structure": {"cell": {"a": 10.448, "b": 4.789, "c": 17.746}, "sites": [["Cs", "4c", 0.0836, 0.25, 0.1715], ["Pb", "4c", 0.3396, 0.25, 0.9391], ["I", "4c", 0.1999, 0.25, 0.7862], ["I", "4c", 0.3385, 0.25, 0.5022], ["I", "4c", 0.4669, 0.25, 0.1142]], "relaxed_in": "r²SCAN+rVV10", "starting_structure": "a measured one from the Crystallography Open Database"}, "values": {"band_gap_in_PBEsol-1/2_in_eV": 3.67, "excess_of_the_least_direct_gap_over_the_band_gap_in_PBEsol-1/2_in_eV": 0.03}, "notes_on_the_results": {"notes": ["Band gap in PBEsol-1/2, by VASP, on the structure that r²SCAN+rVV10 gave: 3.67 eV, indirect, from a point near k = (0, 0.17, 0) to a point near k = (0.44, 0, 0). The least direct gap is 3.70 eV, at a point near k = (0.39, 0, 0). Here k is in the reciprocal axes of the conventional cell.", "The radius was scanned on a coarser k-mesh, where plain PBEsol gives a gap of 2.40 eV. With I 5p's potential cut off at 1.73, 2.02 and 2.37 Å, the gap is 3.36, 3.64 and 3.62 eV, so 2.17 Å was taken, at the peak of a curve through those.", "With the correction, Pb 6s holds 23% of the top on that mesh, short of the quarter from which a shell is corrected. Correcting it too would give 3.83 eV there, in place of 3.67. That threshold is only a convention, and a like crystal may fall on its other side.", "With the correction, the projection is 77% I p and 22% Pb s at the valence top, and 74% Pb p and 12% I s at the conduction bottom. Spin–orbit coupling, which is left out, would lower a bottom of Pb p and narrow the gap.", "Band gap in r²SCAN+rVV10 itself, by our DFT code in the ground state: 2.82 eV, indirect, from a point near k = (0, 0.17, 0) to the zone-boundary point k = (0.5, 0, 0.5)."]}, "run_times": {"this_calculation": ["VASP, PBEsol-1/2 ground state and band-edge search, with the coarser runs that choose the correction (20 atoms, 12 k-points): 23 min on 16 vCPUs (AMD EPYC)."]}}